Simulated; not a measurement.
{"formula": "ZrNiPtIn", "space_group": "F-43m", "property": "Bader charges", "method": {"name": "r²SCAN, with Bader's analysis of the density", "program": "our DFT code", "known_error": "In our tests on over 100 crystals, our DFT code's and VASP's mean charges of an element differed by 0.01 e in the median, and by about 0.3 e at most, in perchlorates, where our DFT code's match a calculation with all the electrons."}, "notes": ["A Bader charge is not an oxidation state: in a salt it's usually smaller, and in an alloy it also counts how the atoms share the space.", "Our own script averages the atoms' charges, and gives any maximum of the density on a bond between two like atoms of a non-metal or metalloid to those atoms.", "Electrons between the atoms, as in an electride, count as an atom's unless the density has a maximum there.", "The values leave out spin–orbit coupling."], "values": {"mean_charges_e": {"Zr": 1.7, "Ni": -0.53, "Pt": -1.57, "In": 0.4}, "mean_basin_volumes_Å3": {"Zr": 13.2, "Ni": 15.1, "Pt": 22.6, "In": 16.6}}, "structure": {"cell": {"a": 6.462}, "sites": [["Zr", "4a", 0, 0, 0], ["Ni", "4c", 0.25, 0.25, 0.25], ["Pt", "4d", 0.75, 0.75, 0.75], ["In", "4b", 0.5, 0.5, 0.5]], "relaxed_in": "r²SCAN", "starting_structure": "a calculated one from the Open Quantum Materials Database"}, "ground_state": {"method": "r²SCAN", "program": "our DFT code", "energy_above_hull_meV_per_atom": 69, "magnetic_order": "none"}, "run_times": {"this_property": ["Our DFT code, r²SCAN single point with Bader charges (4 atoms, 15×15×15 k-mesh): 15 s on 4 vCPUs (AMD EPYC)."]}}